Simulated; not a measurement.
{"formula": "Zn2Ti3O8", "space_group": "P4_332", "property": "point defect", "of": {"defect": "interstitial Ti"}, "method": {"name": "r²SCAN supercell at one k-point, searched from several starting structures in PBEsol, relaxed in VASP, given its energies by single points in our DFT code, corrected for its size, and set against HSE06's band edges", "program": "VASP 6.6.1 for the supercells' structures, with our DFT code for their energies, our DFT code for the band edges and the permittivity, and pydefect 0.10.1 for the correction", "known_error": "This sort of defect wasn't checked systematically, but donors' levels deeper than 0.1 eV were 0.4 eV from measured ones on average, and anion vacancies' 0.6 eV; formation energies were 0.5 eV off for Schottky and Frenkel pairs, nearly all in halides, and a like calculation of neutral oxygen vacancies was 0.8 eV off. All those tests but the oxygen vacancies' had VASP's energies for the supercells, and not our DFT code's. The cells weren't relaxed again in our DFT code, which would usually change the energies only slightly. A capture's relaxation and emission peak are more sensitive to that."}, "notes": ["The remaining notes are on the crystal's structure and ground state.", "In a wide-gap oxide of Ti, V, Nb, Ta, Mo or W, the gap in r²SCAN is typically 0 to 15% below the measured edge of absorption, by our tests."], "caution": "Some of these results are doubtful; see the notes after them.", "structure": {"cell": {"a": 8.375}, "sites": [["Zn", "8c", 0.2565, 0.2565, 0.2565], ["Ti", "12d", 0.125, 0.3628, 0.8872], ["O", "8c", 0.3916, 0.3916, 0.3916], ["O", "24e", 0.1071, 0.1397, 0.3911]], "relaxed_in": "r²SCAN", "starting_structure": "a calculated one from the Open Quantum Materials Database"}, "values": {"host_band_gap_eV": 4.42, "stable_charges": [4, 3, 2, 1, 0], "further_charges_may_be_stable": true, "transition_levels": [{"charges": "+4/+3", "above_valence_band_eV": 3.12, "below_conduction_band_eV": 1.3}, {"charges": "+3/+2", "above_valence_band_eV": 3.41, "below_conduction_band_eV": 1.01}, {"charges": "+2/+1", "above_valence_band_eV": 4.23, "below_conduction_band_eV": 0.18}, {"charges": "+1/0", "above_valence_band_eV": null, "below_conduction_band_eV": null}], "formation_energy_with_fermi_level_at_valence_band_top_eV": {"+4": -12.72, "+3": -9.61, "+2": -6.2, "+1": -1.97, "0": null}, "formation_energy_with_fermi_level_in_mid_gap_eV": -3.89, "growth_for_these_energies": {"favours_the_defect": "most", "chemical_potentials_from_elements_at_0_K_eV": {"Ti": -3.23}, "in_equilibrium_with": ["elemental Zn", "solid TiO₂ from the Materials Project"]}, "opposite_growth": {"chemical_potentials_from_elements_at_0_K_eV": {"Ti": -7.85}, "in_equilibrium_with": ["O₂ gas at 1000 K and 1 bar", "solid ZnO from the Materials Project"], "adds_to_formation_energy_eV": 4.62}, "unpaired_electrons": {"+4": 0, "+3": 1, "+2": 2, "+1": 3}, "capture_of_a_carrier": {"charge_before": 3, "captures": "hole", "zero_phonon_line_eV": 3.12, "relaxation_energy_eV": 0.76, "mean_phonon_energy_meV": 77, "huang_rhys_factor": 10.0, "classical_barrier_to_nonradiative_capture_eV": 1.81, "emission_peak_if_radiative_eV": 2.35, "emission_width_at_300_K_eV": 0.6}}, "ground_state": {"method": "r²SCAN", "program": "our DFT code", "energy_above_hull_meV_per_atom": 0, "magnetic_order": "none"}, "notes_on_the_results": {"notes": ["Charges from +4 to −2 were calculated, in a supercell of 104 atoms whose images lie 11.8 Å apart. There, at one mean-value k-point, away from Γ, VASP relaxed 17 defect structures with PBEsol, and then, with r²SCAN, the best at each charge that the defect held. A relaxation stops, often at its first step in the second functional, once it is predicted to gain under 4 meV more in the first or 8 meV in the second, and that gain is counted. One that runs out of steps may have up to 50 meV left. The size correction (after Kumagai and Oba) uses a static permittivity of 23.", "Aligned by the mean electrostatic potential, HSE06's valence-band top lies 0.75 eV below r²SCAN's, and its conduction-band bottom 0.56 eV above r²SCAN's, whose gap is 3.11 eV with the supercell's settings. Unless it is said below, a deep level stays put while those edges move, so its depth changes by that edge's shift.", "The formation energies and levels are from single points in our DFT code with r²SCAN, at the same k-point, on the structures that VASP relaxed: the perfect cell's and the defect's at charges of +4, +3, +2, +1 and 0. The elements' energies are our DFT code's too, as the chemical potentials are. The structures, the spins, the orbitals that decide which states count, the band masses and the relaxation that follows a capture are VASP's. So are r²SCAN's own gap and band edges above, and the energy by which the perfect crystal traps a carrier, which therefore compares only roughly with the energies here.", "The level (+1/0) isn't given: a further electron may well be held like the one before it, but this method can't show how deeply. It isn't known whether the defect can turn negative. At a charge of +1 the electron has a wide orbital made of the band's own states, so that electron's energy is counted from the conduction-band bottom, and moves with it from r²SCAN to HSE06.", "At a charge of +4, it has 6 O at 1.98 Å. At a charge of +3, with one unpaired electron and 55% of the atoms' spin on one Ti, it has 6 O at 1.99 to 2.04 Å. At a charge of +2, with two unpaired electrons and 37% of the atoms' spin on one Ti, it has 6 O at 2.04 Å. At a charge of +1, with three unpaired electrons, it has 6 O at 2.04 Å.", "From its element at 0 K, whatever else that would form, it costs 3.23 eV less.", "At a charge of +3 the defect can capture a hole from the valence-band top, which frees 3.12 eV. The atoms then move, by 0.8 amu^½ Å in mass-weighted distance, and give 0.76 eV to phonons, so the emission peaks at 2.35 eV. Of that relaxation, 0.43 eV is the correction for the cell's size, mostly for the ions' polarisation beyond it. The motion and its forces are only those within the cell. By the forces that set off that motion, the phonons' mean energy is 77 meV, and so the Huang–Rhys factor is 10.0. That makes the band 0.57 eV wide at half its height in the cold, and 0.60 eV at 300 K. The two states' parabolas cross 1.8 eV up, which is the classical barrier to capture without light. Any error in HSE06's gap passes into these energies. Stiff modes rule the phonons' mean energy, so the Huang–Rhys factor is a lower bound. This isn't the light of a transition within Ti's own d or f shells, which wasn't calculated. The hole is taken from its band's edge, though by this method it first traps itself in this crystal, by 0.45 eV, which would lower the zero-phonon line by as much. In our tests in GaN, this method's emission peaks were 0.15 to 0.9 eV too low.", "Where Ti has a partly filled d or f shell, its levels are less sure, since r²SCAN misplaces such a shell. At a charge of 0 a state with two unpaired electrons lay lowest in PBEsol, but had some of its charge in a band. So the one that was kept, with no unpaired electrons, may be an excited state, and that charge more stable than it seems.", "These further numbers aren't settled. By r²SCAN's own states, at +4, +3, +2, +1 and 0, (+1/0) lies 1.49 eV inside the conduction band. A carrier in a wide orbital is counted from its band edge there, and moves with it from r²SCAN to HSE06. The energy of so spread an electron depends on the cell. At its one k-point, the perfect crystal's lowest empty level lies 0.21 eV above the conduction-band bottom.", "These numbers aren't settled, and are only for information. With the Fermi level at the valence-band top, the formation energy came out at 2.42 eV or less at a charge of 0. A bound isn't a run's energy, but that of the next charge with a weakly bound carrier added.", "O₂ is taken as no richer than at 1000 K and 1 bar, and all else is at 0 K. With the Fermi level less than 3.20 eV above the valence-band top its energy is below zero, so it would form until it had pushed the Fermi level back.", "The size correction reaches 1.7 eV, so the energy at a charge of +4 is less sure. Each charge's spin was chosen at a k-point that splits degenerate levels, and in PBEsol unless another came close there, so a higher one may be the true one. Only its likeliest places were calculated, so a lower one may have been missed. Only the nearest neighbours are listed, so longer bonds may be left out. In such a compound of Ti, HSE06's gap may be too wide as well as too narrow, and the levels' depths err with it. The edges' error also passes into the formation energies of charged states, and of those with a shallow or localised carrier.", "The remaining notes are on the crystal's structure and ground state.", "Learned potentials relaxed some other structures of this formula and put them higher, and DFT didn't calculate them, so one may still be lower."]}, "run_times": {"this_property": ["Our DFT code, r²SCAN single point, 7 runs: from 46 s (52 atoms, 3×3×3 k-mesh) to 3.6 min (105 atoms, 1 k-point, spin-polarised, charged cell) on 4 vCPUs (Intel Xeon), summing to 14 min.", "Our DFT code, HSE06 single point with band energies (52 atoms, 3×3×3 k-mesh, bands at 1 k-point): 3.3 min on 32 vCPUs (AMD EPYC).", "Our DFT code, r²SCAN single point with band energies (52 atoms, 32 k-points, bands at 4 k-points): 13 s on 16 vCPUs (AMD EPYC).", "Our DFT code, r²SCAN DFPT Γ-point phonons, permittivity and Born charges with their ground state (52 atoms, 3×3×3 k-mesh, further k-points of its own for the field's response): 6.8 min on 4 vCPUs (AMD EPYC 9R45).", "pydefect, finite-size charge corrections, 20 runs: 2 to 3 s each on 4 vCPUs (AMD EPYC), summing to 53 s.", "Its runs, timed or not, include those on the perfect crystal, and any on an element, but not those behind its hull of competing phases."]}}